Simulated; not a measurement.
{"formula": "AlCrMoO6", "space_group": "P4_2nm", "property": "orbital make-up of the electronic states", "method": {"name": "r²SCAN+U (U = 1 eV on Cr and 2.7 eV on Mo), with Löwdin's projections of the states", "program": "our DFT code", "known_error": "In our tests on eleven compounds of Cr to Ni, VASP's U, which acts on other orbitals than our DFT code's, gave the d states 1 to 9 points more of the valence edge, in one made the lowest empty state another band's, and moved the d states' centre up by up to 0.4 eV and the anion's p down by up to 0.6 in the five where those were compared, while another choice of orbitals often changes a share by 10 to 60% of itself."}, "notes": ["Our DFT code projects the states on free atoms' orbitals, made orthogonal by Löwdin's method, and our own script averages over energy, so counts and shares are approximate.", "A shell's centre is the mean energy of the middle 80% of its filled states, over all its element's atoms, and its marks are the means around their 10% and 90% points. Its count includes its share of the bonds, so a formally empty shell has one too.", "What a shell has below the lowest energy that is counted, as in the 2s bands of N, O and F, is left out, so its count can be short.", "Energies are from the valence-band top, and states are counted down to −12 eV. A shell may have gaps between its marks, so its centre is a mean and needn't be a level. Weight in a distant band can pull a mark far out, and the centre too.", "The U lowers the filled states of the shell that it acts on and raises the empty ones, so these figures depend on its size.", "The shares of the highest filled and the lowest empty state are means over any states that are degenerate with them. Those within 0.3 eV can differ, since a flatter band nearby can outweigh that state.", "The rest of the states lies in shells that aren't named, such as most elements' outer s, or in no orbital, as between the atoms. Most metals' empty p shells aren't projected on, so their neighbours' counts and shares take in part of that weight.", "The remaining notes are on the crystal's structure and ground state.", "In our tests on oxides, the gap in r²SCAN with a U missed measured ones by 0.5 eV on average, and was about as often too wide as too narrow.", "r²SCAN+U can choose the wrong magnetic order, or give one to a crystal that really has none."], "values": {"filled_shells": {"Al 3p": {"electrons_per_atom": 0.6, "centre_eV": -5.19, "lower_mark_eV": -6.8, "upper_mark_eV": -2.5}, "Cr 3d": {"electrons_per_atom": 4.0, "centre_eV": -2.39, "lower_mark_eV": -5.7, "upper_mark_eV": -0.4}, "Mo 4d": {"electrons_per_atom": 3.2, "centre_eV": -5.36, "lower_mark_eV": -7.1, "upper_mark_eV": -2.7}, "O 2p": {"electrons_per_atom": 4.9, "centre_eV": -3.67, "lower_mark_eV": -6.4, "upper_mark_eV": -1.5}}, "shares_within_0.3_eV_of_the_valence_band_top_percent": {"Cr 3d": 49, "O 2p": 46, "Mo 4d": 2, "the rest": 2}, "shares_within_0.3_eV_of_the_conduction_band_bottom_percent": {"Mo 4d": 62, "O 2p": 21, "Cr 3d": 11, "Al 3p": 1, "the rest": 5}, "shares_of_the_highest_filled_state_percent": {"O 2p": 52, "Cr 3d": 46, "Mo 4d": 1, "the rest": 1}, "shares_of_the_lowest_empty_state_percent": {"Mo 4d": 60, "O 2p": 19, "Cr 3d": 14, "Al 3p": 1, "the rest": 6}}, "structure": {"cell": {"a": 4.533, "c": 8.722}, "sites": [["Al", "2a", 0, 0, 0], ["Cr", "2a", 0, 0, 0.3298], ["Mo", "2a", 0, 0, 0.663], ["O", "4c", 0.191, 0.191, 0.8325], ["O", "4c", 0.1969, 0.1969, 0.1598], ["O", "4c", 0.2025, 0.2025, 0.5061]], "relaxed_in": "r²SCAN+U (U = 1 eV on Cr and 2.7 eV on Mo)", "starting_structure": "a calculated one from the Alexandria database"}, "ground_state": {"method": "r²SCAN+U", "program": "our DFT code", "energy_above_hull_meV_per_atom": 33, "magnetic_order": "antiferromagnetic"}, "run_times": {"this_property": ["Our DFT code, r²SCAN+U single point with density of states (18 atoms, 108 k-points, 1,008-point k-mesh for the density of states, spin-polarised): 61 s on 16 vCPUs (AMD EPYC)."]}}